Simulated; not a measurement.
{"formula": "Nb5Ga13", "space_group": "Cmmm", "property": "optical response and colour of a metal", "method": {"name": "r²SCAN", "program": "dft", "known_error": "In our tests on 21 metals, its reflectance near 633 nm missed the measured one by 4 percentage points in the median, but by 19 to 28 in copper, TiN and AuAl₂, and in an earlier test by 38 in VN."}, "notes": ["The spectrum is that of independent particles, without local fields or spin–orbit coupling. The free electrons' damping isn't calculated, but taken as 0.1 eV. The transitions between bands are smeared by 0.1 eV, and their lifetimes, which would smooth peaks and dips, are left out.", "A reflectance is a flat surface's at normal incidence, and the colour is that of its mirror reflection in daylight. They and ε are means over polarisations. The film is free-standing and has that mean ε, and the sunlight is AM1.5G. The sphere is far smaller than the wavelength, and a value for a range is a mean over photon energy.", "The lowest plasmon is taken as the first energy at which ε₁ rises through zero with an ε₂ under 2, or under 5 if that zero is sharp. The strongest peak of energy loss can lie far higher. Over 8 eV ε₁ often grazes zero, so the plasmon can be many eV wide, and another zero could have counted. Its energy hasn't been tested against measurement."], "structure": {"cell": {"a": 3.767, "b": 40.385, "c": 3.757}, "sites": [["Nb", "2a", 0, 0, 0], ["Nb", "4i", 0, 0.2161, 0], ["Nb", "4j", 0, 0.392, 0.5], ["Ga", "2c", 0.5, 0, 0.5], ["Ga", "4i", 0, 0.1116, 0], ["Ga", "4i", 0, 0.3354, 0], ["Ga", "4i", 0, 0.4455, 0], ["Ga", "4j", 0, 0.0547, 0.5], ["Ga", "4j", 0, 0.164, 0.5], ["Ga", "4j", 0, 0.2717, 0.5]], "relaxed_in": "r²SCAN", "starting_structure": "a measured one from the Crystallography Open Database"}, "values": {"unscreened_plasma_energy_of_free_electrons_eV": 2.84, "least_unscreened_plasma_energy_over_polarisations_eV": 2.06, "polarisation_of_plasmon_and_onset": "along c", "lowest_plasmon_eV": 16.22, "interband_onset_eV": null, "reflectance_percent": {"450 nm": 51, "550 nm": 48, "633 nm": 50, "650 nm": 50}, "permittivity_at_633_nm": {"ε1": 17, "ε2": 22}, "interband_ε2": {"0.5 eV": 21, "0.75 eV": 19, "1 eV": 18, "1.25 eV": 15, "1.5 eV": 14, "2 eV": 22, "3 eV": 24, "5 eV": 18}, "colour_CIELAB": {"L*": 75, "a*": 2, "b*": -2, "C*": 3}, "sunlight_absorbed_by_an_opaque_piece_percent": 51, "daylight_through_a_10_nm_film_percent": 21, "width_of_hyperbolic_range_eV": 0.0, "absorption_of_a_small_sphere_in_water_um2_per_um3": {"400 to 700 nm": 6.6, "700 to 1350 nm": 3.5}, "mean_interband_ε2_from_800_to_2500_nm": 17}, "ground_state": {"method": "r²SCAN", "program": "dft", "energy_above_hull_meV_per_atom": 0, "magnetic_order": "none"}, "notes_on_the_results": {"notes": ["The free electrons' plasma energy is 2.84 eV (2.9 along a, 2.1 along b and 3.4 along c). The plasmon is given for light polarised along c, where the crystal conducts best. That polarisation's ε₁ first rises through zero at 0.64 eV, but with an ε₂ of 22 that is too damped to count as a plasmon. The lowest zero that is sharp, or has little loss, is the plasmon at 16.22 eV.", "Up to 8 eV, the mean ε₂ of the transitions between bands has a local peak of 27 at 3.4 eV. For light polarised along c, the ε₂ of the transitions between bands is already over 1 at 0.3 eV, the lowest energy that is looked at, so no onset is given. A clear window, in which it stays under 1 just above the plasmon, is looked for only where the plasmon lies under 5 eV.", "At 633 nm, by axis, ε is 15 + 17i along a, 20 + 34i along b and 18 + 15i along c. Depending on the polarisation, it reflects 46% along a, 58% along b and 46% along c, a contrast of 12 points.", "The absorption of a small sphere of it in water has no strong, clear peak between 0.5 and 5 eV, but rises to 27 μm² per μm³ by 5 eV. The sphere's plasmon needs ε₁ near −3.5 and a small ε₂.", "From 4.15 eV to 5.01 eV, ε₁ is negative for one polarisation and positive for another, and that is the widest of several such stretches. But to count as hyperbolic it has to be larger in size than ε₂ in both, and no such range is 0.05 eV wide. Within that stretch it comes nearest at 4.72 eV, where ε is −6.6 + 22i along a, 2.8 + 16i along b and −6.3 + 21i along c."]}, "run_times": {"this_property": ["r²SCAN single point with independent-particle optics (18 atoms, 240 k-points, 111 empty bands): 50 min on 16 vCPUs (AMD EPYC)."]}}